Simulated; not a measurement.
{"formula": "YCo2Ga2B", "space_group": "P4/mmm", "property": "Bader charges", "method": {"name": "r²SCAN, with Bader's analysis of the density", "program": "our DFT code", "known_error": "In our tests on over 100 crystals, our DFT code's and VASP's mean charges of an element differed by 0.01 e in the median, and by about 0.3 e at most, in perchlorates, where our DFT code's match a calculation with all the electrons."}, "notes": ["A Bader charge is not an oxidation state: in a salt it's usually smaller, and in an alloy it also counts how the atoms share the space.", "Our own script averages the atoms' charges, and gives any maximum of the density on a bond between two like atoms of a non-metal or metalloid to those atoms.", "Electrons between the atoms, as in an electride, count as an atom's unless the density has a maximum there.", "The remaining notes are on the crystal's structure and ground state.", "r²SCAN puts the magnetic metals Cr, Fe and Co too low in energy beside many of their compounds, so one that has been made can seem unstable, most of all where that element is among its competing phases.", "r²SCAN can give a metal moments that are too large, or that the real one lacks, and can choose the wrong order."], "values": {"mean_charges_e": {"Y": 1.68, "Co": -0.26, "Ga": -0.29, "B": -0.59}, "mean_basin_volumes_Å3": {"Y": 15.0, "Co": 12.6, "Ga": 16.9, "B": 9.9}}, "structure": {"cell": {"a": 3.947, "c": 5.377}, "sites": [["Y", "1a", 0, 0, 0], ["Co", "2e", 0, 0.5, 0.5], ["Ga", "2h", 0.5, 0.5, 0.2351], ["B", "1b", 0, 0, 0.5]], "relaxed_in": "r²SCAN", "starting_structure": "a calculated one from the Alexandria database"}, "ground_state": {"method": "r²SCAN", "program": "our DFT code", "energy_above_hull_meV_per_atom": 19, "magnetic_order": "ferromagnetic"}, "run_times": {"this_property": ["Our DFT code, r²SCAN single point with Bader charges (6 atoms, 1,176 k-points, spin-polarised): 53 s on 4 vCPUs (AMD EPYC)."]}}